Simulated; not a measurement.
{"formula": "CsHgBr2F", "space_group": "P2_1/m", "property": "electric field gradients and quadrupole couplings", "method": {"name": "r²SCAN+rVV10", "program": "dft", "known_error": "These runs use's own PAW data, which differ from the ground state's."}, "notes": ["The gradients are for atoms at rest. Vzz is the tensor's principal value of largest size. A coupling is the size of eQVzz/h, for the isotope's tabulated quadrupole moment Q (Stone, IAEA, INDC(NDS)-0833, 2021). A site's number counts its element's sites in the structure's order.", "Spin–orbit coupling is left out, which can move the gradients at and beside Hg. In our tests it moved some heavy elements' by next to nothing, and Bi's in Bi₂Se₃ by over half.", "We haven't compared a gradient at Hg with measurement, so the known error doesn't cover it.", "The remaining notes are on the crystal's structure and ground state.", "The gap of a halide in r²SCAN+rVV10 is typically 25 to 35% too narrow, by our tests."], "caution": "Some of these results are doubtful; see the notes after them.", "structure": {"cell": {"a": 7.562, "b": 4.749, "c": 8.557, "beta": 103.81}, "sites": [["Cs", "2e", 0.1113, 0.25, 0.3225], ["Hg", "2e", 0.3911, 0.25, 0.7923], ["Br", "2e", 0.6141, 0.25, 0.3906], ["Br", "2e", 0.7143, 0.25, 0.9612], ["F", "2e", 0.1048, 0.25, 0.6988]], "relaxed_in": "r²SCAN+rVV10", "starting_structure": "a calculated one from the Alexandria database"}, "values": {"sites": {"Cs": {"Vzz_1e21_V_per_m2": 6.51, "asymmetry": 0.65, "isotope": "133Cs", "quadrupole_coupling_size_MHz": 0.54, "highest_NQR_line_MHz": 0.111}, "Hg": {"Vzz_1e21_V_per_m2": -33.9, "asymmetry": 0.7, "Vzz_axis": "towards a neighbouring F", "isotope": "201Hg", "quadrupole_coupling_size_MHz": 317, "highest_NQR_line_MHz": 171}, "Br1": {"Vzz_1e21_V_per_m2": 18.1, "asymmetry": 0.85, "isotope": "79Br", "quadrupole_coupling_size_MHz": 135, "highest_NQR_line_MHz": 75.3}, "Br2": {"Vzz_1e21_V_per_m2": 38.2, "asymmetry": 0.06, "isotope": "79Br", "quadrupole_coupling_size_MHz": 285, "highest_NQR_line_MHz": 142}, "F": {"Vzz_1e21_V_per_m2": 12.1, "asymmetry": 0.11}}}, "ground_state": {"method": "r²SCAN+rVV10", "program": "dft", "energy_above_hull_meV_per_atom": 10, "magnetic_order": "none"}, "notes_on_the_results": {"notes": ["Where the asymmetry is near 1, Vzz's sign and axis say little.", "The remaining notes are on the crystal's structure and ground state.", "The crystal's relaxation moved far from the starting structure.", "The crystal's strongest bonds, judged by their lengths, formed layers before its relaxation, and now form a three-dimensional network."]}, "run_times": {"this_property": ["r²SCAN+rVV10 single point with electric field gradients (10 atoms, 140 k-points): 32 s on 4 vCPUs (Intel Xeon)."]}}